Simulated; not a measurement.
{"formula": "RbNaPuO3", "space_group": "P2_1/m", "property": "relaxed structure and formation energy", "method": {"name": "r²SCAN", "program": "dft", "known_error": "On compounds of Pa to Cm in our tests, with or without rVV10, it missed over 50 measured formation enthalpies by 0.07 to 0.08 eV per atom and 147 volumes by 2.2% on average."}, "notes": ["A learned potential took the relaxation's first steps, and DFT finished it. No distortion of lower symmetry was looked for, except any that an order of spins or orbitals brings, so the crystal may be unstable against one.", "The values with spin–orbit coupling rest on a further run, with no atom moved and the spins started along c. All the others leave it out. With Pa to Cm we haven't tested the coupling's effect on the formation energy against measurement, and it can differ much between functionals and between programs.", "The hull is built from a list of measured and predicted phases of these elements, in the same method. Most of those were relaxed by a learned potential and then loosely by DFT, which in a few left the potential's cell as it was.", "In our tests the cohesive energies of Th to Cm missed by up to 1 eV per atom.", "The density takes Pu's mass number as 244.", "A label such as O1 counts that element's sites, in the structure's order.", "The formation energy is relative to bcc Rb, bcc Na, distorted δ-Pu (not its usual form, antiferromagnetic in r²SCAN, unlike the real metal) and O₂ molecules.", "Our list of phases has no other structure of this formula, so none was compared.", "A partly filled 5f shell has several states in r²SCAN, and a calculation can end in one that is up to 0.1 eV per atom above the lowest, with another gap and another ranking of the magnetic orders.", "The moments on plutonium are the spins alone, without the orbital moment, which opposes the spin and is usually as large or larger. The real moments on plutonium, and their order, may be quite different, or they may vanish.", "Plutonium has no stable isotope, so this crystal is radioactive.", "Its gap is called direct or indirect in the zone of the magnetic cell, which is twice as large as the crystal's primitive cell and folds its bands. r²SCAN puts the filled 5f levels of plutonium too high and the empty ones too low, so the real gap may be much wider than r²SCAN's, as it was by 1.5 to 2 eV in our tests of three dioxides.", "With spin–orbit coupling a gap in r²SCAN is usually too narrow, so it needn't be nearer the real one than the gap without.", "r²SCAN can choose the wrong magnetic order, or give one to a crystal that really has none."], "values": {"formation_energy_eV_per_atom": -2.496, "energy_above_hull_meV_per_atom": 41, "cohesive_energy_eV_per_atom": 4.76, "band_gap_eV": 1.27, "gap_is_direct": false, "least_direct_gap_eV": 1.29, "density_g_per_cm3": 6.29, "volume_Å3_per_atom": 17.63, "magnetic_order": "antiferromagnetic", "kind_of_order_is_decided_in_this_method": true, "net_moment_μB_per_formula_unit": 0.0, "formation_energy_with_spin_orbit_eV_per_atom": -2.517, "band_gap_with_spin_orbit_eV": 1.1, "dimensions_of_bonding": 3, "is_polar": false, "nearest_neighbours_Å": {"Pu–O": 2.05, "Na–O": 2.36, "Rb–O": 2.76}, "neighbours": {"Rb": "6 O at 2.76 to 3.23 Å", "Na": "5 O (2 at 2.36, 1 at 2.42 and 2 at 2.60 Å) [distorted NaO₅ square pyramid]", "Pu": "6 O at 2.05 to 2.34 Å [PuO₆ octahedron, uneven bonds, angles 79 to 101°]", "O1": "1 Pu at 2.05 Å, 2 Na at 2.36 Å and 2 Rb at 2.76 Å", "O2": "2 Pu at 2.28 Å, 3 Na (1 at 2.42 and 2 at 2.60 Å) and 1 Rb at 2.86 Å", "O3": "3 Pu (1 at 2.33 and 2 at 2.34 Å) and 3 Rb (2 at 3.04 and 1 at 3.23 Å)"}, "shortest_distances_of_other_pairs_Å": {"Na–Na": 3.21, "Na–Pu": 3.32, "Rb–Na": 3.51, "Rb–Rb": 3.52, "Pu–Pu": 3.52, "Rb–Pu": 3.93}, "lowest_mixture_of_other_formulas": [{"formula": "Na2PuO3", "space_group": "C2/c", "share_of_atoms": 0.5, "formation_energy_eV_per_atom": -2.598, "structure_is_by_analogy": true}, {"formula": "Rb2PuO3", "space_group": "C2/m", "share_of_atoms": 0.5, "formation_energy_eV_per_atom": -2.475, "structure_is_by_analogy": true}], "energy_above_that_mixture_meV_per_atom": 41}, "structure": {"cell": {"a": 7.059, "b": 3.517, "c": 8.54, "beta": 93.57}, "sites": [["Rb", "2e", 0.0605, 0.25, 0.3146], ["Na", "2e", 0.6906, 0.25, 0.02], ["Pu", "2e", 0.4415, 0.25, 0.6751], ["O", "2e", 0.2108, 0.25, 0.81], ["O", "2e", 0.4264, 0.25, 0.1876], ["O", "2e", 0.6665, 0.25, 0.4872]], "relaxed_in": "r²SCAN", "before_relaxation": {"source": "a calculated one from the Alexandria database", "space_group": "P2_1/m", "cell": {"a": 7.141, "b": 3.52, "c": 8.611, "beta": 93.95}, "sites": [["Rb", "2e", 0.059, 0.25, 0.312], ["Na", "2e", 0.6867, 0.25, 0.0224], ["Pu", "2e", 0.4448, 0.25, 0.6715], ["O", "2e", 0.2164, 0.25, 0.8066], ["O", "2e", 0.4251, 0.25, 0.1917], ["O", "2e", 0.6652, 0.25, 0.49]]}}, "notes_on_the_results": {"notes": ["Through its 5 O, Na shares edges with 4 Na and 3 Pu, and corners with 2 Pu. Through its 6 O, Pu shares edges with 3 Na and 4 Pu, and corners with 2 Na. That count leaves out Rb."]}, "run_times": {"relaxation_and_ground_state": ["The learned potential PET-OMat, first guess at the structure, which DFT may not use (12 atoms): 9 s on 4 vCPUs (AMD EPYC).", "r²SCAN single point, 6 runs (12 atoms, spin-polarised): from 42 s (48 k-points) to 59 s (60 k-points, light settings) on 4 vCPUs (Intel Xeon), summing to 5.0 min.", "r²SCAN single point, 11 runs (spin-polarised): from 14 s (24 atoms, 30 k-points, light settings) to 88 s (24 atoms, 96 k-points) on 16 vCPUs, summing to 6.0 min.", "r²SCAN relaxation, 2 runs (spin-polarised): 97 s (24 atoms, 24 k-points, 7 steps) and 2.3 min (12 atoms, 84 k-points, 11 steps) on 16 vCPUs (Intel Xeon).", "r²SCAN single point with band energies, 3 runs (24 atoms, spin-polarised): from 42 s (16 k-points, bands at 13 k-points) to 2.5 min (96 k-points, bands at 67 k-points) on 16 vCPUs (Intel Xeon), summing to 5.6 min.", "r²SCAN+SOC single point with band energies, 2 runs (24 atoms, 16 k-points): 5.5 min (bands at 13 k-points) and 53 min (with a search for the band edges over many further k-points) on 16 vCPUs (Intel Xeon).", "Together these used 20 vCPU-hours."]}}